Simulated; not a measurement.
{"formula": "CaGaF5", "space_group": "C2/c", "property": "orbital make-up of the electronic states", "method": {"name": "r²SCAN, with Löwdin's projections of the states", "program": "our DFT code", "known_error": "In our tests on 61 crystals, our DFT code and VASP agreed within 0.05 eV on a centre and 1 point on a share nine times in ten, but another choice of orbitals often changes a share by 10 to 60% of itself, and typically moves a centre by 0.1 eV, or by 0.3 for an early metal's d and 0.7 for a metal's p."}, "notes": ["Our DFT code projects the states on free atoms' orbitals, made orthogonal by Löwdin's method, and our own script averages over energy, so counts and shares are approximate.", "A shell's centre is the mean energy of the middle 80% of its filled states, over all its element's atoms, and its marks are the means around their 10% and 90% points. Its count includes its share of the bonds, so a formally empty shell has one too.", "What a shell has below the lowest energy that is counted, as in the 2s bands of N, O and F, is left out, so its count can be short.", "Energies are from the valence-band top, and states are counted down to −12 eV, or −17 for Ga 4s. A shell may have gaps between its marks, so its centre is a mean and needn't be a level. Weight in a distant band can pull a mark far out, and the centre too.", "The shares of the highest filled and the lowest empty state are means over any states that are degenerate with them. Those within 0.3 eV can differ, since a flatter band nearby can outweigh that state.", "The empty d shell of Ca is projected on for the shares, and not for the counts.", "The d shell of Ca is wide enough to take in part of the neighbours' states, so its weight in the filled states can be too high.", "The remaining notes are on the crystal's structure and ground state.", "The gap of a halide in r²SCAN is typically 25 to 35% too narrow, by our tests."], "caution": "Some of these results are doubtful; see the notes after them.", "structure": {"cell": {"a": 8.915, "b": 6.408, "c": 7.56, "beta": 115.21}, "sites": [["Ca", "4e", 0, 0.4552, 0.25], ["Ga", "4a", 0, 0, 0], ["F", "4e", 0, 0.0739, 0.25], ["F", "8f", 0.0127, 0.2924, 0.9714], ["F", "8f", 0.2271, 0.0206, 0.6173]], "relaxed_in": "r²SCAN", "starting_structure": "a calculated one, made by putting other elements into a structure from the Materials Project or the Crystallography Open Database and relaxing it with the learned potential PET-OMat"}, "values": {"filled_shells": {"Ga 4s": {"electrons_per_atom": 0.4, "centre_eV": -5.07, "lower_mark_eV": -5.6, "upper_mark_eV": -3.5}, "Ga 4p": {"electrons_per_atom": 0.5, "centre_eV": -2.95, "lower_mark_eV": -4.4, "upper_mark_eV": -1.5}, "F 2p": {"electrons_per_atom": 5.7, "centre_eV": -1.47, "lower_mark_eV": -3.6, "upper_mark_eV": -0.3}}, "shares_within_0.3_eV_of_the_valence_band_top_percent": {"F 2p": 99, "Ca 3d": 1}, "shares_within_0.3_eV_of_the_conduction_band_bottom_percent": {"Ga 4s": 34, "F 2p": 8, "Ga 4p": 1, "the rest": 56}, "shares_of_the_highest_filled_state_percent": {"F 2p": 100}, "shares_of_the_lowest_empty_state_percent": {"Ga 4s": 33, "F 2p": 6, "the rest": 61}}, "ground_state": {"method": "r²SCAN", "program": "our DFT code", "energy_above_hull_meV_per_atom": 0, "magnetic_order": "none"}, "notes_on_the_results": {"notes": ["The rest of the states lies in shells that aren't named, such as most elements' outer s, or in no orbital, as between the atoms. At the conduction-band bottom it is so large that the named shells are a poor description. Most metals' empty p shells aren't projected on, so their neighbours' counts and shares take in part of that weight."]}, "run_times": {"this_property": ["Our DFT code, r²SCAN single point with density of states, 2 runs (14 atoms, 100 k-points, 968-point k-mesh for the density of states): 16 to 20 s each on 16 vCPUs (AMD EPYC).", "Of these, the runs added for the analysis of the shells (methods run: r²SCAN) used 4.3 vCPU-minutes.", "Of these, the runs added for the analysis of the band edges (methods run: r²SCAN) used 5.3 vCPU-minutes.", "A calculation may also rest on runs that weren't added for it."]}}